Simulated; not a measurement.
{"formula": "Cr2Ti2O7", "space_group": "C2/m", "property": "refractive index and optical absorption", "method": {"name": "r²SCAN+U by independent particles, moved to HSE06's gap, without excitons, local fields, phonons or spin–orbit coupling", "program": "dft", "known_error": "We have no test on magnets, and in our tests on 54 other crystals with direct gaps over 1.2 eV, it missed the refractive index measured below the gap by 3% on average."}, "notes": ["In a magnet one shift for all transitions is crude, and those within an ion's own shell, which colour many such crystals, are missing.", "The onsets share the error of HSE06's gap. In our tests on 44 magnetic insulators of 3d metals, HSE06 missed the measured gap, mostly an edge of absorption, by 0.7 eV on average, and was usually too wide.", "Coordinates of k are in the reciprocal axes of the conventional cell.", "The remaining notes are on the crystal's structure and ground state.", "In our tests on oxides, the gap in r²SCAN with a U missed measured ones by 0.5 eV on average, and was about as often too wide as too narrow.", "r²SCAN+U can choose the wrong magnetic order, or give one to a crystal that really has none."], "caution": "The crystal's structure or ground state is in some doubt; see the notes after the results.", "structure": {"cell": {"a": 6.082, "b": 8.66, "c": 5.115, "beta": 98.73}, "sites": [["Cr", "4g", 0, 0.3182, 0], ["Ti", "4i", 0.2586, 0, 0.3872], ["O", "2c", 0, 0, 0.5], ["O", "4i", 0.4232, 0, 0.7428], ["O", "8j", 0.2283, 0.1779, 0.1932]], "relaxed_in": "r²SCAN+U (U = 1 eV on Cr and 1.4 eV on Ti)", "starting_structure": "a calculated one from the Alexandria database"}, "values": {"refractive_index_at_long_wavelengths": 2.09, "electronic_permittivity": 4.38, "refractive_index_at_589_nm": 2.15, "refractive_index_at_589_nm_by_polarisation": {"at 36° from c": 2.09, "along b": 2.15, "at 27° from a": 2.22}, "birefringence_at_long_wavelengths": 0.122, "birefringence_at_589_nm": 0.13, "abbe_number": 25, "onset_of_direct_absorption_at_1_per_μm_eV": 4.08, "onset_above_band_gap_eV": 0.27, "onset_of_direct_absorption_at_10_per_μm_eV": 4.28, "direct_absorption_at_589_nm_per_μm": 0, "efficiency_of_an_ideal_solar_cell_0.5_μm_thick_by_direct_absorption_percent": 0.0}, "ground_state": {"method": "r²SCAN+U", "program": "dft", "energy_above_hull_meV_per_atom": 152, "magnetic_order": "antiferromagnetic"}, "notes_on_the_results": {"notes": ["Every transition is moved up by 1.33 eV, which makes the least direct gap 4.06 eV, as in HSE06. The band gap in HSE06 is 3.81 eV, and without phonons nothing is absorbed between the two.", "The transition across r²SCAN+U's least direct gap, at the zone-boundary point k = (0, 0, 0.5), is weak: its Kane energy 2|p|²/m is 0.04 eV, as a mean over polarisations. The first transition at that point whose mean Kane energy is 1 eV or more lies 2.35 eV higher.", "The polarisations' onsets lie close together: their spread, from where one reaches 1 per μm to where all do, is 0.04 eV.", "Up to 11 eV, the mean ε₂, smoothed by 0.1 eV, has peaks of 0.97 at 4.4 eV, 5.7 at 6.1 eV, 6.3 at 7.3 eV and 7.0 at 8.8 eV.", "The remaining notes are on the crystal's structure and ground state.", "In rougher runs, whose k-points may differ, another magnetic order lies only 1.7 meV per Cr above the one that is given, and has a gap in r²SCAN+U that is about 0.3 eV narrower."]}, "run_times": {"this_property": ["HSE06 single point with band energies (11 atoms, 4×4×4 k-mesh, bands at 3 k-points, spin-polarised): 77 s on 16 vCPUs (Intel Xeon).", "r²SCAN+U single point with independent-particle optics (11 atoms, 288 k-points, 98 bands, k·p interpolation between the k-points, spin-polarised): 73 s on 16 vCPUs (Intel Xeon).", "r²SCAN+U single point with independent-particle optics (11 atoms, 288 k-points, 1 k-point for the optics, 38 empty bands, spin-polarised): 57 s on 16 vCPUs (Intel Xeon).", "Together these used 55 vCPU-minutes."]}}